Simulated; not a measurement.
{"formula": "RhCu2Al4", "space_group": "Cmmm", "property": "relaxed structure and formation energy", "method": {"name": "r²SCAN", "program": "dft", "known_error": "On alloys and other crystals with few anions or none in our tests, it missed measured formation enthalpies by 0.05 eV per atom and volumes by 1.5% on average. Its competing phases and elements may have used any of our builds. Put on one zero, their energies agreed within 0.13 meV per atom in nine of ten, but about one magnetic run in fifty ended in another state."}, "notes": ["A learned potential took the relaxation's first steps, and DFT finished it. No distortion of lower symmetry was looked for, except any that an order of spins or orbitals brings, so the crystal may be unstable against one.", "The hull is built from a list of measured and predicted phases of these elements, in the same method. Most of those were relaxed by a learned potential and then loosely by DFT, which in a few left the potential's cell as it was.", "In our tests the cohesive energies of 22 transition metals missed by 0.4 eV per atom on average, and a compound carries its elements' errors in proportion.", "The states at the Fermi level are averaged over about 0.1 eV.", "A label such as Al1 counts that element's sites, in the structure's order.", "The formation energy is relative to fcc Rh, fcc Cu and fcc Al.", "Our list of phases has no other structure of this formula, so none was compared."], "values": {"formation_energy_eV_per_atom": -0.534, "energy_above_hull_meV_per_atom": 0, "cohesive_energy_eV_per_atom": 4.48, "band_gap_eV": 0.0, "states_at_fermi_level_per_eV_per_atom": 0.24, "unenhanced_sommerfeld_coefficient_mJ_per_K2_per_mol_of_atoms": 0.56, "density_g_per_cm3": 5.63, "volume_Å3_per_atom": 14.25, "magnetic_order": "none", "dimensions_of_bonding": 3, "is_polar": false, "nearest_neighbours_Å": {"Cu–Al": 2.53, "Rh–Al": 2.53}, "neighbours": {"Rh": "8 Al (4 at 2.53 and 4 at 2.63 Å) and 4 Cu at 2.79 Å [distorted cuboctahedron]", "Cu": "8 Al (2 at 2.53 and 6 at 2.54 Å) and 2 Rh at 2.79 Å", "Al1": "2 Rh at 2.53 Å, 4 Cu at 2.54 Å and 6 Al (4 at 2.87 and 2 at 3.04 Å)", "Al2": "4 Cu (2 at 2.53 and 2 at 2.54 Å), 2 Rh at 2.63 Å and 5 Al (1 at 2.74 and 4 at 2.87 Å)"}, "shortest_distances_of_other_pairs_Å": {"Cu–Cu": 3.05}, "lowest_mixture_of_other_formulas": [{"formula": "RhCu3Al6", "space_group": "P3m1", "share_of_atoms": 0.714, "formation_energy_eV_per_atom": -0.442, "structure_is_by_analogy": true}, {"formula": "RhCuAl2", "space_group": "Cmme", "share_of_atoms": 0.286, "formation_energy_eV_per_atom": -0.754, "structure_is_by_analogy": true}], "energy_above_that_mixture_meV_per_atom": -3}, "structure": {"cell": {"a": 6.085, "b": 8.078, "c": 4.058}, "sites": [["Rh", "2a", 0, 0, 0], ["Cu", "4j", 0, 0.2373, 0.5], ["Al", "4e", 0.25, 0.25, 0], ["Al", "4h", 0.2748, 0, 0.5]], "relaxed_in": "r²SCAN", "before_relaxation": {"source": "a guess, made by putting other elements into another crystal's structure, and relaxing or resizing it with learned potentials", "space_group": "Cmmm", "cell": {"a": 6.017, "b": 8.041, "c": 4.082}, "sites": [["Rh", "2a", 0, 0, 0], ["Cu", "4j", 0, 0.2358, 0.5], ["Al", "4e", 0.25, 0.25, 0], ["Al", "4h", 0.2754, 0, 0.5]]}}, "notes_on_the_results": {"notes": ["The relaxed crystal is itself among the listed phases, one built by analogy with a form of IrCu₂Al₄.", "No lower state came from starting with parallel or opposed spins."]}, "run_times": {"relaxation_and_ground_state": ["The learned potential PET-MAD, first guess at the structure, which DFT may not use (7 atoms): 13 s on 4 vCPUs (AMD EPYC).", "r²SCAN single point, 10 runs: from 7 s (7 atoms, 360 k-points, light settings) to 19 s (14 atoms, 144 k-points, spin-polarised, light settings) on 4 vCPUs (AMD EPYC), summing to 1.9 min.", "r²SCAN single point, 2 runs (14 atoms, 180 k-points, spin-polarised, light settings): 8 to 9 s each on 16 vCPUs (AMD EPYC).", "r²SCAN relaxation, 2 runs (7 atoms): 8 s (420 k-points, 6 steps) and 9 s (864 k-points, 5 steps) on 16 vCPUs (AMD EPYC).", "r²SCAN single point with band energies (7 atoms, 480 k-points, bands at 346 k-points): 7 s on 16 vCPUs (AMD EPYC).", "Together these used 19 vCPU-minutes."]}}